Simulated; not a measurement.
{"fragment": "HCOOH", "formula": "CH2O2", "face": "Ir(211)", "about": "Part of a network of reactions for the thermal atomic layer deposition of Ir on itself. The slab was cut from the crystal at rev-vdW-DF2's lattice (a = 3.859 Å), and is 8.5 Å thick, with its lowest 50% of atoms held. It has (111) terraces three atoms wide, between (100) steps. In rev-vdW-DF2's tests of this slab with Cl, CO and an adatom, a finer k-mesh than the energies' moved an energy of adsorption by up to 0.008 eV (0.4%), a wider cell (where the site was the same) by 0.009 eV (0.5%), and more held layers by 0.02 eV (1.2%), where the percentages are of those energies' mean size.", "method": "Plane-wave PAW DFT. rev-vdW-DF2 made the structures and vibrations, from starts that learned potentials proposed, and r²SCAN+rVV10, optB88-vdW and RPBE are single points on those structures. optB88-vdW is close kin to rev-vdW-DF2, so their agreement shows little, and RPBE has no dispersion, so it binds large fragments too weakly. A star marks what is adsorbed. Each fragment is alone in its cell on a clean face, where a film that grows is crowded and rough. Energies are electronic, with no zero-point energy unless they say so. The slab is Ir72, with its lowest 36 atoms held, in a cell of 1.09 nm² by 25 Å, with a dipole correction. Its k-mesh is 2×2 shifted for structures and 3×3 shifted for energies, which are extrapolated from a Gaussian smearing of 0.2 eV. Each energy had a search for lower electronic states. rev-vdW-DF2's also tested for a magnet, and the other methods have spin only where it found one. Free molecules and solids were relaxed in rev-vdW-DF2 too, in cells and meshes of their own, and each method has one cutoff for them and the slab. Atoms count as bonded within 1.22 times the sum of their covalent radii plus 0.1 Å, and hollows of different stacking aren't told apart. Wavenumbers are with the slab held still, so by the reduced mass the stretch of a bond to one of its atoms is too low, by up to about half where that atom is much the lighter.", "search": "The learned potential PET-MAD relaxed 112 starts, which were made by docking it at random sites. It then tried 64 changes to the lowest. Another learned potential relaxed 144 more starts. DFT relaxed 5 of the proposed structures.", "known_errors": ["Against 9 binding energies of H, O and small molecules on Ru, Rh and Ir, derived from measurements, the mean absolute error was 0.33 eV (29% of the mean size) in rev-vdW-DF2, 0.49 (43%) in r²SCAN+rVV10, 0.33 (29%) in optB88-vdW and 0.29 (25%) in RPBE. In rev-vdW-DF2, all of them were too strong. RPBE's error is mostly that of NH₃ and two alkanes, which it binds too weakly or not at all. In rev-vdW-DF2, 7 differences between them of over 0.2 eV (0.61 on average) were 25% off, and 100% had the right sign. So rev-vdW-DF2 missed our pass mark (0.2 eV and 25%, with differences under 50% off and 85% right in sign). Trends between faces are barely tested. No measured case had a halogen, a precursor or a large ligand, or was on Mo or a compound.", "A random 75 early fragments were searched again, about three times as hard and from another seed. In rev-vdW-DF2 that found a state over 0.1 eV lower (3% of a mean formation energy) in 6 of them, by at most 0.8 eV. The larger ones among them had had about 50 to 65 starts on PET-MAD, where later ones have 112."], "first_starts_that_became_something_else_on_PET-MAD": {"COOH* + H*": 14}, "adsorption_energy_eV": {"reaction": "HCOOH(g) → HCOOH*", "rev-vdW-DF2": -1.11, "r²SCAN+rVV10": -1.35, "optB88-vdW": -1.12, "RPBE": -0.47, "range": "0.88 eV, 87% of their mean size (0.24 eV without RPBE)", "signs": "agree"}, "formation_energy_eV": {"reaction": "2 H2O(g) + CH4(g) → HCOOH* + 3 H2(g)", "rev-vdW-DF2": 0.85, "r²SCAN+rVV10": 0.91, "optB88-vdW": 0.78, "RPBE": 1.66, "range": "0.88 eV, 84% of their mean size (0.13 eV without RPBE)", "signs": "agree"}, "desorption": {"about": "Whole, by detailed balance with an ideal gas, assuming that every collision sticks with no barrier, on 15 sites a nm². It may react sooner. The adsorbate's atoms vibrate harmonically on a rigid slab, with imaginary modes and those under 50 cm⁻¹ raised to that, which understates the entropy of what is loosely bound.", "°C": [200, 300, 400], "rev-vdW-DF2_zero_point_change_on_adsorbing_eV": 0.02, "free_energy_of_adsorption_at_10_Pa_eV": {"rev-vdW-DF2": [0.1, 0.35, 0.59], "r²SCAN+rVV10": [-0.13, 0.11, 0.36], "optB88-vdW": [0.09, 0.33, 0.58], "RPBE": [0.74, 0.99, 1.23]}, "log10_rate_constant_per_s": {"rev-vdW-DF2": [5.1, 7.1, 8.4], "r²SCAN+rVV10": [2.7, 5.0, 6.7], "optB88-vdW": [5.0, 7.0, 8.3], "RPBE": [12.0, 12.7, 13.2], "range": [9.3, 7.7, 6.5], "range_without_RPBE": [2.4, 2.1, 1.7]}}, "in_rev-vdW-DF2": {"bonded": "O to 1 Ir", "bonds_to_the_slab_Å": {"O1–Ir(s)": [2.12]}, "own_bonds_Å": {"O1–C2": 1.24, "C2–H3": 1.1, "C2–O4": 1.3, "O4–H5": 1.02}, "bader_charge_e": 0.03, "bader_charges_e": {"O1": -1.09, "C2": 1.56, "H3": 0.11, "O4": -1.11, "H5": 0.55}, "work_function_eV": {"clean": 5.53, "with_it": 4.82}, "d_band_centre_of_the_bonded_atoms_when_clean_eV": -1.9, "largest_move_of_a_slab_atom_Å": 0.06, "wavenumbers_cm-1": "35 65 82 150 290 304 663 747 971 1140 1310 1346 1578 2817 3033", "poses_and_their_eV_above_it_on_the_structures_mesh": [["O to 1 Ir", 0.0], ["O to 1 Ir; C to 1 Ir", 0.07], ["O to 1 Ir", 0.08], ["O to 1 Ir (×2); C to 1 Ir", 0.19]], "structure_Å": "O1 0.00 0.00 2.15; C2 0.69 0.87 2.71; H3 0.72 0.91 3.81; O4 1.42 1.78 2.14; H5 1.37 1.72 1.13; Ir(s) -0.16 -0.20 0.05"}, "run_times": ["a search for a fragment's poses with the learned potential PET-MAD (77 atoms): 428 s on 16 vCPUs (AMD EPYC).", "relaxations with a learned potential, and not DFT (77 atoms): 15 s on one shared H100.", "rev-vdW-DF2 relaxation of a slab, 6 runs (72 to 77 atoms): 37 to 279 s each on 16 vCPUs (AMD EPYC, Intel Xeon).", "rev-vdW-DF2 single point on a slab, with a search for lower electronic states, 4 runs (72 to 77 atoms): 23 to 397 s each on 16 vCPUs (AMD EPYC).", "r²SCAN+rVV10 single point on a slab, with a search for lower electronic states, 2 runs (72 to 77 atoms): 120 to 252 s each on 16 vCPUs (AMD EPYC, Intel Xeon).", "optB88-vdW single point on a slab, with a search for lower electronic states, 2 runs (72 to 77 atoms): 48 to 125 s each on 16 vCPUs (AMD EPYC, Intel Xeon).", "RPBE single point on a slab, with a search for lower electronic states, 2 runs (72 to 77 atoms): 37 to 61 s each on 16 vCPUs (AMD EPYC, Intel Xeon).", "rev-vdW-DF2 force constants of an adsorbate by finite differences in the DFT code (77 atoms): 1,012 s on 16 vCPUs (Intel Xeon)."]}